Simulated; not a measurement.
{"formula": "PbS", "space_group": "Fm-3m", "property": "relaxed structure and ground state", "method": {"name": "LDA", "program": "dft", "in_general": "The crystal is relaxed with density functional theory in a plane-wave PAW code, using LDA, the local density approximation, with spin. DFT starts from a learned potential's guess (PET-MAD or PET-OMat) where that lies near the starting structure, and from the starting structure too where the guess goes far. A few collinear magnetic orders are tried wherever a moment survives, and the relaxation keeps the starting symmetry unless such an order lowers it. All this is at 0 K, for perfectly ordered crystals, without zero-point energy, spin–orbit coupling, a Hubbard U or long-range dispersion forces.", "caveats": ["Spin–orbit coupling, which is left out, may narrow or close this gap. In our tests on 186 insulators with lead, pooled over methods from PBE and r²SCAN to hybrids and G₀W₀, it took 0.3 eV off the gap in the median, and up to 1.4.", "Its PAW files were made for PBE, and in tests two programs' LDA formation energies typically differed by 0.01 eV per atom, and by 0.02 in oxides."]}, "structure": {"cell": {"a": 5.843}, "sites": [["Pb", "4a", 0, 0, 0], ["S", "4b", 0.5, 0.5, 0.5]], "relaxed_in": "LDA", "starting_structure": "a measured one from the Crystallography Open Database", "before_relaxation": {"space_group": "Fm-3m", "cell": {"a": 5.93}, "sites": [["Pb", "4a", 0, 0, 0], ["S", "4b", 0.5, 0.5, 0.5]]}}, "values": {"volume_Å3_per_atom": 24.93, "density_g_per_cm3": 7.97, "formation_energy_eV_per_atom": -0.554, "band_gap_eV": 0.06, "least_direct_gap_eV": 0.06, "magnetic_order": "none"}, "measured": ["Measured at 250 K: a = 5.930 Å (Noda et al., Acta Crystallographica C, 1987; COD 9013402). The relaxed volume is 4.3% smaller."], "notes_on_the_results": {"notes": ["Relaxed PbS: space group Fm-3m, 2 atoms in the primitive cell, 24.93 Å³ per atom, 7.97 g/cm³", "Neighbours: Pb has 6 S at 2.92 Å [PbS₆ octahedron]. S has 6 Pb at 2.92 Å.", "Formation energy: −0.554 eV per atom, from fcc Pb (space group Fm-3m) and orthorhombic S₈ (space group Fddd).", "Magnetism: no moments survive from a start with parallel spins.", "Band gap (LDA): 0.06 eV, direct, at L. Spin–orbit coupling, which is left out, may narrow or close this gap. In our tests on 186 insulators with lead, pooled over methods from PBE and r²SCAN to hybrids and G₀W₀, it took 0.3 eV off the gap in the median, and up to 1.4."]}, "run_times": {"this_calculation": ["LDA single point, 2 runs (2 atoms): 2 s (9×9×9 k-mesh) and 3 s (6×6×6 k-mesh, spin-polarised) on 4 vCPUs (Intel Xeon).", "LDA relaxation (2 atoms, 7×7×7 k-mesh, 5 steps): 6 s on 4 vCPUs (Intel Xeon).", "LDA single point with band energies, 3 runs (2 atoms, 432 k-points): from 1 s (bands at 97 k-points) to 1 s (bands at 3 k-points) on 4 vCPUs (Intel Xeon), summing to 3 s.", "Together these used 56 vCPU-seconds."]}}